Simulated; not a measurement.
{"formula": "KMo2SbO8", "space_group": "P-1", "property": "band gap under pressure", "method": {"name": "r²SCAN, from cells of slightly less and more volume with the shape and atoms relaxed, at 0 K", "program": "dft", "known_error": "In our tests of r²SCAN on nine mostly stiff crystals without moments, the gap's dE/d ln V was on average 1.0 eV from the measured one and its dE/dP 7 meV per GPa, though a soft crystal's error per GPa can be many times that."}, "notes": ["The slopes leave out spin–orbit coupling, which can change them.", "The remaining notes are on the crystal's structure and ground state.", "The gap in r²SCAN is typically 20 to 30% too narrow, by our tests."], "caution": "Some of these results are doubtful; see the notes after them.", "values": {"gap_slope_with_pressure_meV_per_GPa": -34.1, "gap_slope_with_log_volume_eV": 0.72, "least_direct_gap_slope_with_log_volume_eV": 0.8, "hydrostatic_bulk_modulus_GPa": 21.0}, "structure": {"cell": {"a": 4.989, "b": 7.675, "c": 10.357, "alpha": 91.66, "beta": 100.3, "gamma": 106.81}, "sites": [["K", "2i", 0.0694, 0.4634, 0.1927], ["Mo", "2i", 0.1467, 0.2558, 0.5729], ["Mo", "2i", 0.2894, 0.1366, 0.9642], ["Sb", "2i", 0.4372, 0.0218, 0.3015], ["O", "2i", 0.0066, 0.3043, 0.4187], ["O", "2i", 0.1223, 0.0197, 0.1135], ["O", "2i", 0.1335, 0.7957, 0.3255], ["O", "2i", 0.2316, 0.3447, 0.9754], ["O", "2i", 0.3055, 0.0748, 0.5411], ["O", "2i", 0.3703, 0.8348, 0.9368], ["O", "2i", 0.3864, 0.1313, 0.7971], ["O", "2i", 0.3985, 0.4517, 0.6475]], "relaxed_in": "r²SCAN", "starting_structure": "a calculated one from the Materials Project"}, "ground_state": {"method": "r²SCAN", "program": "dft", "energy_above_hull_meV_per_atom": 0, "band_gap_eV": 2.62, "band_gap_with_spin_orbit_eV": 2.61, "magnetic_order": "none"}, "notes_on_the_results": {"notes": ["With 2% less and more volume (steps of 0.02 in ln V), and the shape and atoms relaxed, the pressure changes by +0.44 and −0.40 GPa, which is a bulk modulus of 21.0 GPa. Each 1% of volume changes a by 0.02%, b by 0.85% and c by 0.07%, and the angles too.", "The r²SCAN gap changes by −15 meV when squeezed and by +13 meV when stretched, so dE/d ln V is 0.72 eV and dE/dP is −34.1 meV per GPa.", "The least direct gap changes by −17 meV when squeezed and by +15 meV when stretched, so its dE/d ln V is 0.80 eV and its dE/dP is −38.0 meV per GPa.", "A slope of under 1 eV in the volume is within the method's error, so even its sign is unsure."]}, "run_times": {"this_property": ["r²SCAN relaxation in a fixed cell, 9 runs (24 atoms, 112 k-points): from 40 s (4 steps) to 91 s (8 steps) on 16 vCPUs (AMD EPYC), summing to 9.9 min.", "r²SCAN single point with band energies, 3 runs (24 atoms, 24 k-points, bands at 65 k-points): 13 to 15 s each on 16 vCPUs (AMD EPYC), summing to 41 s.", "Together these used 2.8 vCPU-hours."]}}